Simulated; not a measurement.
{"compound": "Ta(C15H28N3)2(C3H9NSi)(NMe2)", "formula": "C35H71N8SiTa", "g_per_mol": 813.0, "ligands_with_charges_guessed_from_their_bond_lengths": {"C15H28N3": "CN(C)C(=NC1CCCCC1)[N-]C1CCCCC1, bound by 2 N", "C3H9NSi": "C[Si](C)(C)[N-2], bound by 1 N", "NMe2": "C[N-]C, bound by 1 N"}, "crystal": "The start is a measured structure (at 173 K, Bhavna Sharma et al., 2012, doi:10.1021/ic2021676; COD 4327900). As it's used here, it's in P2_1/c and is made of molecules, with 4 C35H71N8SiTa in a primitive cell.", "method": "Plane-wave PAW DFT in VASP 6.6.1, at 520 eV, without spin–orbit coupling. rev-vdW-DF2 relaxed the crystal, with its cell and in its starting symmetry unless a mode at Γ proved clearly unstable, and the free molecule. r²SCAN-D4, r²SCAN+rVV10 and, in all but the dearest crystals, PBE0-D4 are single points on those structures. The compound is taken to stay this crystal and to evaporate whole: melting, other crystal forms, the loss of a ligand and decomposition weren't calculated, so a value doesn't show that it can be sublimed. Each molecule is in a cube that keeps it over 9 Å from its images, with a dipole correction. The crystal's k-mesh is 2×1×1 for its energies, in a primitive cell of 11.1×14.8×23.7 Å, and repeats over at least 10.5 Å for its relaxation. PBE0's exact exchange is cut off at 7 Å in both phases. No larger or smaller molecule was tried in the vapour. Its vibrations weren't calculated, so it has no vapour pressure, and the crystal's stability is untested.", "known_errors": ["In a check against measurements, rev-vdW-DF2 met our marks for enthalpies and temperatures, but missed our mark for changes between like compounds. They're mostly halides, carbonyls, cyclopentadienyls and β-diketonates, with no amide or alkoxide. Some vibrations, single points and gases' shapes were redone after its first scores.", "On 69 measured crystals the enthalpy's mean error was 13% in rev-vdW-DF2, 13% in r²SCAN-D4, 19% in r²SCAN+rVV10 and 11% in PBE0-D4, with biases of +8%, +3%, +17% and +3%. Part of that is the measurements', as two of one compound differ by 13% on average, in the 39 that have several. In rev-vdW-DF2 the change between 92 like pairs was off by 14 kJ/mol (81% of its mean size), with the right sign in 40 of the 53 changes of 10 kJ/mol or more.", "On 29, the kelvins at which a measured pressure is reached were off by 8%, 12%, 8% and 12%, in that order of methods, and the pressures by a mean 1.0, 1.6, 1.0 and 1.7 powers of ten. For the 16 metal-organics, hypothetical packings included, log10 of the calculated pressure over the measured one averaged +1.2, +1.9, +0.1 and +2.4, and 9 M(acac)3's entropies of sublimation were 12 to 20% too high, which r²SCAN+rVV10's high enthalpies offset.", "Hypothetical packings were off by 24% in 25 enthalpies and 15% in 6 temperatures, in rev-vdW-DF2. The worst temperature, ZrBr4's, was off by -44%.", "A second DFT program, our DFT code, repeated 44 early crystals' static energies on the same structures. It differed by a mean 1.5% in r²SCAN+rVV10, but was always lower in rev-vdW-DF2: by 4 to 7% for compounds with carbon, and by up to 18% for halides.", "In small crystals, 680 eV (six tested) or finer grids (five) moved the static energies by 0.6% at most. Another 3 Å on the least vacuum and the mesh's least repeat (eleven) moved them by up to 0.3%, or 2% in SbI3. A larger cell for the vibrations moved six crystals' entropies by up to 1.6%, and their lowest optical modes by up to 7%, but in 39 whose first cell had forces of over 0.04 eV/Å it moved the entropy by up to 6%, and in 17 of those a low mode by 10 to 58%. ", "For a random 30 early molecules of over 35 atoms, a longer search of the gas's shapes, from another seed, gained at most 0.6 kJ/mol (0.3% of the static energy). "], "spin": {"net_unpaired_electrons": "0", "about": "No other spin of the crystal's own molecule was calculated."}, "sublimation": [{"change": "Ta(C15H28N3)2(C3H9NSi)(NMe2), crystal → Ta(C15H28N3)2(C3H9NSi)(NMe2), gas", "static_energy_kJ_per_mol": {"rev-vdW-DF2": 190.1, "r²SCAN-D4": 163.0, "r²SCAN+rVV10": 197.2, "PBE0-D4": 153.1, "range": "44.1 kJ/mol, 25% of their mean size"}, "enthalpy_at_298_K_kJ_per_mol_guessed_as_2RT_less": {"rev-vdW-DF2": 185.2, "r²SCAN-D4": 158.0, "r²SCAN+rVV10": 192.2, "PBE0-D4": 148.1, "range": "44.1 kJ/mol, 26% of their mean size"}}], "parts_of_the_first_static_energy_kJ_per_mol": {"parting_the_rigid_molecules_in_rev-vdW-DF2": 201.9, "their_relaxing_in_the_gas_in_rev-vdW-DF2": -11.7, "the_D4_term_of_r²SCAN-D4": 123.2, "the_D4_term_of_PBE0-D4": 188.7}, "in_rev-vdW-DF2": {"mean_bonds_Å": {"measured": {"Ta–N": 2.135}, "relaxed_crystal": {"Ta–N": 2.142}, "gas": {"Ta–N": 2.146}}, "crystal": {"density_g_per_cm3": 1.384, "short_contacts_between_molecules_Å": {"C···H": 2.58, "H···H": 2.02, "C···C": 3.58}, "space_group": "P2_1/c", "hall_symbol": "-P 2ybc", "cell_Å_and_degrees": [11.113, 23.746, 18.03, 90.0, 124.89, 90.0], "fractional_sites": "Ta 0.2066 0.8829 0.7466; Si 0.5421 0.8832 0.9604; N 0.3687 0.8877 0.8626; N 0.3582 0.7750 0.6429; N 0.7846 0.8345 0.6461; N 0.1692 0.9664 0.7239; N 0.2915 0.8665 0.6664; N 0.2484 0.7926 0.7240; N 0.9597 0.8637 0.6145; N 0.0335 0.8610 0.7592; C 0.3242 0.7823 0.5527; C 0.4527 0.7278 0.6937; C 0.6485 0.8515 0.5633; C 0.7675 0.7915 0.6966; C 0.0465 0.9921 0.6415; C 0.2551 0.0104 0.7901; C 0.5150 0.0029 0.6317; C 0.1285 0.6420 0.8044; C 0.8048 0.8409 0.3343; C 0.1123 0.9134 0.0134; C 0.6049 0.9628 0.7121; C 0.3894 0.9720 0.5481; C 0.2878 0.6502 0.8361; C 0.0227 0.6649 0.7085; C 0.7086 0.8726 0.3558; C 0.8844 0.7923 0.4007; C 0.0199 0.9517 0.9307; C 0.0796 0.8513 0.9857; C 0.5070 0.9306 0.7322; C 0.2930 0.9395 0.5691; C 0.3195 0.7119 0.8282; C 0.0569 0.7265 0.7017; C 0.8011 0.8930 0.4538; C 0.9720 0.8124 0.4991; C 0.0431 0.9380 0.8567; C 0.1039 0.8383 0.9120; C 0.3844 0.8986 0.6485; C 0.2157 0.7341 0.7308; C 0.8750 0.8437 0.5210; C 0.0097 0.8757 0.8287; C 0.6460 0.8222 0.9543; C 0.6518 0.9493 0.9807; C 0.5363 0.8713 0.0619; C 0.3010 0.8097 0.6774; C 0.9212 0.8532 0.6705; H 0.2521 0.8187 0.5192; H 0.2673 0.7447 0.5112; H 0.4247 0.7881 0.5547; H 0.4920 0.7315 0.7648; H 0.5489 0.7286 0.6905; H 0.3992 0.6862 0.6675; H 0.6655 0.8891 0.5351; H 0.5686 0.8625 0.5788; H 0.5993 0.8179 0.5114; H 0.8744 0.7785 0.7559; H 0.7133 0.7539 0.6533; H 0.6993 0.8067 0.7194; H 0.9851 0.9605 0.5884; H 0.9696 0.0123 0.6543; H 0.0843 0.0256 0.6167; H 0.3020 0.0399 0.7653; H 0.1848 0.0360 0.8028; H 0.3446 0.9920 0.8542; H 0.4689 0.0365 0.6509; H 0.5867 0.0238 0.6160; H 0.1059 0.5971 0.8077; H 0.1103 0.6648 0.8508; H 0.8867 0.8705 0.3399; H 0.7394 0.8255 0.2639; H 0.2302 0.9218 0.0447; H 0.0916 0.9231 0.0651; H 0.6897 0.9867 0.7726; H 0.6648 0.9325 0.6976; H 0.4360 0.9422 0.5236; H 0.3216 0.0018 0.4919; H 0.3096 0.6237 0.7944; H 0.3634 0.6353 0.9064; H 0.9081 0.6611 0.6874; H 0.0311 0.6388 0.6605; H 0.6207 0.8446 0.3457; H 0.6530 0.9084 0.3091; H 0.9592 0.7712 0.3878; H 0.8035 0.7600 0.3899; H 0.0469 0.9962 0.9506; H 0.9026 0.9463 0.9038; H 0.9642 0.8420 0.9601; H 0.1483 0.8237 0.0449; H 0.5724 0.9004 0.7881; H 0.4565 0.9601 0.7545; H 0.2368 0.9692 0.5872; H 0.2059 0.9162 0.5087; H 0.3051 0.7389 0.8727; H 0.4347 0.7170 0.8513; H 0.9793 0.7424 0.6324; H 0.0433 0.7529 0.7468; H 0.7349 0.9186 0.4688; H 0.8891 0.9209 0.4641; H 0.0271 0.7765 0.5453; H 0.0587 0.8419 0.5119; H 0.9734 0.9650 0.7966; H 0.1583 0.9465 0.8817; H 0.2200 0.8453 0.9376; H 0.0798 0.7937 0.8912; H 0.4400 0.8688 0.6301; H 0.2290 0.7074 0.6855; H 0.7889 0.8137 0.5089; H 0.8929 0.8689 0.8018; H 0.5970 0.7816 0.9536; H 0.6430 0.8243 0.8920; H 0.7622 0.8221 0.0126; H 0.6607 0.9579 0.9239; H 0.6024 0.9867 0.9897; H 0.7640 0.9449 0.0426; H 0.4760 0.9052 0.0693; H 0.6477 0.8695 0.1250; H 0.4806 0.8312 0.0550"}, "gas": {"Ta(C15H28N3)2(C3H9NSi)(NMe2)": {"search": "The learned potential OrbMol-v2 relaxed 40 shaken starts, with any groups turned, and no other isomer tried. DFT relaxed the shape that it has in the crystal's start, and the potential's lowest. The second ended lower, by 3.9 kJ/mol.", "ligand_atoms_at_bonding_distance": "Ta has 6 N", "dipole_D": 3.55, "structure_Å": "Ta 0.567 0.144 -0.051; Si 1.846 -0.932 3.065; N 1.240 -0.316 1.577; N -1.483 -3.288 -0.799; N -1.589 3.552 -0.876; N 2.278 0.711 -0.964; N 0.397 -1.803 -1.023; N -1.397 -0.997 0.006; N -0.703 1.445 -1.674; N -0.234 2.071 0.426; C -2.904 -3.363 -1.066; C -0.869 -4.534 -0.371; C -1.659 4.263 -2.134; C -2.502 4.005 0.156; C 2.372 1.387 -2.253; C 3.612 0.580 -0.394; C 3.785 -3.427 -3.153; C -3.556 -0.758 3.748; C -3.656 -0.376 -4.264; C 1.829 3.944 3.728; C 3.356 -4.080 -1.837; C 2.562 -2.991 -3.962; C -3.208 -2.147 3.207; C -3.920 0.194 2.606; C -2.227 -0.169 -4.774; C -4.097 0.800 -3.389; C 2.280 4.278 2.303; C 0.304 3.824 3.798; C 2.448 -3.149 -1.031; C 1.656 -2.056 -3.153; C -2.102 -2.077 2.149; C -2.800 0.260 1.566; C -1.255 0.071 -3.616; C -3.116 1.036 -2.235; C 1.768 3.231 1.310; C -0.228 2.802 2.789; C 1.213 -2.700 -1.832; C -2.467 -1.122 0.998; C -1.680 1.257 -2.748; C 0.236 3.101 1.358; C 1.843 -2.820 3.009; C 3.618 -0.350 3.366; C 0.830 -0.394 4.567; C -0.851 -2.063 -0.600; C -0.863 2.375 -0.739; H -3.259 -2.407 -1.473; H -3.501 -3.617 -0.166; H -3.086 -4.147 -1.822; H -0.826 -5.272 -1.193; H -1.455 -4.982 0.457; H 0.146 -4.352 0.000; H -0.803 3.987 -2.764; H -1.606 5.348 -1.936; H -2.596 4.067 -2.694; H -2.447 3.336 1.023; H -3.544 3.994 -0.221; H -2.272 5.036 0.483; H 1.393 1.429 -2.745; H 2.730 2.429 -2.113; H 3.103 0.885 -2.921; H 4.280 0.010 -1.075; H 4.078 1.577 -0.249; H 3.569 0.069 0.573; H 4.408 -2.539 -2.929; H 4.413 -4.117 -3.741; H -4.380 -0.824 4.478; H -2.682 -0.350 4.292; H -3.695 -1.308 -3.668; H -4.353 -0.513 -5.109; H 2.285 2.983 4.034; H 2.188 4.707 4.439; H 4.237 -4.362 -1.236; H 2.814 -5.021 -2.059; H 1.988 -3.889 -4.261; H 2.872 -2.494 -4.896; H -4.115 -2.597 2.759; H -2.900 -2.817 4.029; H -4.130 1.204 2.998; H -4.854 -0.156 2.124; H -2.210 0.703 -5.456; H -1.899 -1.038 -5.370; H -5.113 0.628 -2.993; H -4.155 1.712 -4.014; H 3.380 4.342 2.250; H 1.893 5.278 2.025; H -0.144 4.815 3.589; H -0.016 3.545 4.817; H 2.128 -3.629 -0.090; H 3.004 -2.240 -0.736; H 2.194 -1.122 -2.921; H 0.768 -1.782 -3.742; H -1.163 -1.707 2.600; H -1.889 -3.085 1.756; H -3.070 0.937 0.738; H -1.885 0.671 2.025; H -0.235 0.249 -3.997; H -1.202 -0.828 -2.976; H -3.441 1.899 -1.630; H -3.098 0.160 -1.562; H 2.078 3.475 0.279; H 2.205 2.245 1.552; H 0.129 1.790 3.046; H -1.331 2.768 2.828; H 0.616 -3.594 -2.098; H -3.396 -1.501 0.522; H -1.704 2.140 -3.421; H -0.180 4.080 1.049; H 0.830 -3.210 2.821; H 2.499 -3.183 2.201; H 2.203 -3.251 3.958; H 4.318 -0.763 2.621; H 3.689 0.749 3.320; H 3.967 -0.668 4.363; H 1.154 -0.958 5.459; H -0.247 -0.579 4.427; H 0.961 0.677 4.788"}}}, "run_times": ["r²SCAN single point on a molecule, to choose its spin, in VASP (116 atoms): 150 s on 32 vCPUs (AMD EPYC).", "rev-vdW-DF2 relaxation of a crystal and its cell in VASP (464 atoms): 5,730 s on 32 vCPUs (AMD EPYC).", "single points on a crystal, up to r²SCAN+rVV10, in VASP (464 atoms): 3,254 s on 32 vCPUs (Intel Xeon).", "single points on a crystal, up to PBE0, in VASP (464 atoms): 14,631 s on 32 vCPUs (AMD EPYC).", "rev-vdW-DF2 single point on a molecule in its crystal's shape, in VASP (116 atoms): 327 s on 32 vCPUs (Intel Xeon).", "a search of a molecule's shapes, with the learned potential OrbMol-v2 (116 atoms): 931 s on 8 vCPUs (AMD EPYC).", "rev-vdW-DF2 relaxation of a molecule in VASP, 2 runs (116 atoms): 1,639 to 3,345 s each on 32 vCPUs (AMD EPYC, Intel Xeon).", "single points on a molecule, up to r²SCAN+rVV10, in VASP (116 atoms): 1,023 s on 32 vCPUs (Intel Xeon).", "single points on a molecule, up to PBE0, in VASP (116 atoms): 768 s on 32 vCPUs (Intel Xeon)."]}